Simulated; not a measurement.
{"formula": "Zr4InGa", "space_group": "P4/mcc", "property": "orbital make-up of the electronic states", "method": {"name": "r²SCAN, with Löwdin's projections of the states", "program": "our DFT code", "known_error": "In our tests on 61 crystals, our DFT code and VASP agreed within 0.05 eV on a centre and 1 point on a share nine times in ten, but another choice of orbitals often changes a share by 10 to 60% of itself, and typically moves a centre by 0.1 eV, or by 0.3 for an early metal's d and 0.7 for a metal's p."}, "notes": ["Our DFT code projects the states on free atoms' orbitals, made orthogonal by Löwdin's method, and our own script averages over energy, so counts and shares are approximate.", "A shell's centre is the mean energy of the middle 80% of its filled states, over all its element's atoms, and its marks are the means around their 10% and 90% points. Its count includes its share of the bonds, so a formally empty shell has one too.", "Energies are from the Fermi level, and states are counted down to −17 eV. A shell may have gaps between its marks, so its centre is a mean and needn't be a level. Weight in a distant band can pull a mark far out, and the centre too.", "Densities of states are of both spins, and are converged to about 5%, except beside narrow peaks and in dips. Those at the Fermi level are averaged over about 0.1 eV, so beside a steep edge they take in its tail.", "The rest of the states lies in shells that aren't named, such as most elements' outer s, or in no orbital, as between the atoms. Most metals' empty p shells aren't projected on, so their neighbours' counts and shares take in part of that weight.", "These states are calculated without spin–orbit coupling, which would split In 5p."], "values": {"filled_shells": {"Zr 4d": {"electrons_per_atom": 3.0, "centre_eV": -1.01, "lower_mark_eV": -3.4, "upper_mark_eV": -0.2}, "In 5s": {"electrons_per_atom": 1.1, "centre_eV": -5.92, "lower_mark_eV": -7.7, "upper_mark_eV": -2.0}, "In 5p": {"electrons_per_atom": 2.5, "centre_eV": -2.11, "lower_mark_eV": -5.5, "upper_mark_eV": -0.4}, "Ga 4s": {"electrons_per_atom": 1.1, "centre_eV": -6.31, "lower_mark_eV": -8.0, "upper_mark_eV": -2.8}, "Ga 4p": {"electrons_per_atom": 2.5, "centre_eV": -1.95, "lower_mark_eV": -5.2, "upper_mark_eV": -0.5}}, "states_at_the_fermi_level_per_eV_per_atom": 0.92, "mean_states_per_eV_per_atom_in_ranges_from_the_fermi_level": {"−1.5 to 0 eV": 1.35, "−0.3 to 0 eV": 1.27, "0 to 0.3 eV": 0.8, "0 to 1.5 eV": 0.6}, "shares_at_the_fermi_level_percent": {"Zr 4d": 77, "Ga 4p": 6, "In 5p": 6, "the rest": 10}, "states_at_the_fermi_level_per_eV_per_atom_of_its_element": {"Zr 4d": 1.06, "In 5s": 0.027, "In 5p": 0.34, "Ga 4s": 0.019, "Ga 4p": 0.34}}, "structure": {"cell": {"a": 6.837, "c": 5.566}, "sites": [["Zr", "8m", 0.1602, 0.358, 0], ["In", "2a", 0, 0, 0.25], ["Ga", "2c", 0.5, 0.5, 0.25]], "relaxed_in": "r²SCAN", "starting_structure": "a calculated one from the Alexandria database"}, "ground_state": {"method": "r²SCAN", "program": "our DFT code", "energy_above_hull_meV_per_atom": 63, "magnetic_order": "none"}, "notes_on_the_results": {"notes": ["Within 1.5 eV of the Fermi level the density of states, per eV and atom and averaged over about 0.1 eV, is highest (2.00) at −0.75 eV. It stays above half of that from −1.18 to −0.08 eV. Within 1.5 eV of the Fermi level it is lowest (0.35) at +0.60 eV."]}, "run_times": {"this_property": ["Our DFT code, r²SCAN single point with density of states (12 atoms, 175 k-points, 1,200-point k-mesh for the density of states): 23 s on 16 vCPUs (AMD EPYC)."]}}